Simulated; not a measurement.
{"formula": "SrMgCr(PO4)2", "space_group": "P-1", "property": "lattice thermal conductivity", "of": {"temperature_K": 300}, "method": {"name": "the phonons' Boltzmann equation with three-phonon, four-phonon and isotope scattering but none by spins, and wave-like tunnelling between branches, on forces from r²SCAN+U", "program": "The DFT code, and phono3py 4.13, with our own scripts for the force constants, the four-phonon rates and the isotopes' scattering", "known_error": "In our test of r²SCAN near 300 K on 44 crystals that are bonded in three dimensions, it lay typically 13% above single crystals' measured values and 50% above polycrystals', and one in ten was off by a factor of 2. None of those was a metal or a magnet, or held hydrogen. Our first tests had four-phonon rates from the quartic constants alone. With this record's method, on r²SCAN's or r²SCAN+rVV10's forces from the DFT code, 68 crystals' conductivities near 300 K lay a median of 12% above their measured values, and missed them by a factor of 1.3 on average. Most of those have no molecular ion."}, "notes": ["The crystal is taken as perfectly ordered, and any mixing of its elements on one kind of site, as in a solid solution, would usually lower the conductivity, and greatly if their masses differ widely.", "The conductivity is a mean over directions, for the perfect lattice as it is at 0 K, whether or not that survives to this temperature.", "The force constants were fitted to the forces in 142 randomly displaced supercells, with Born charges found by perturbation theory with PBEsol+U, on the crystal as relaxed in that, with a U of 2.8 eV on Cr.", "The forces are those of the antiferromagnetic state that was calculated, at 0 K. Heat that the spins carry is left out, and so is their scattering of phonons. That scattering would lower the lattice's part, above all where the spins are disordered. In our test at 300 K, MnF₂, MnO and MnTe, and NiO and Fe₂O₃ with a U, came out at 0.7 to 1.4 times their measured conductivities, but Cr₂O₃ at 3.4 times.", "The strongest bonds set the cubic forces' share, which says little of a loosely held atom.", "The carriers' medians are weighted by the heat that each mode carries, and that of the free path needn't be the product of the other two. These medians follow whichever modes still carry the heat, so more scattering can raise them.", "Branches are counted from the lowest at each wavevector.", "The phonons' mesh has 245 wavevectors, and a listed mode's share of the heat is that of all its equivalent wavevectors together. The modes nearest Γ also stand for the longer waves that the mesh misses, so their shares, and those of the lowest frequencies, depend on the mesh.", "Tunnelling between branches is in the conductivity, and is left out of the shares of the heat and of the medians.", "An element's sites are numbered in the order in which the structure lists them.", "The heat capacity and the diffusivity too are the vibrations' alone.", "Wavevectors q are in the reciprocal axes of the conventional cell.", "The remaining notes are on the crystal's structure and ground state.", "In our tests on oxides, the gap in r²SCAN with a U missed measured ones by 0.5 eV on average, and was about as often too wide as too narrow.", "r²SCAN+U can choose the wrong magnetic order, or give one to a crystal that really has none."], "structure": {"cell": {"a": 5.649, "b": 6.592, "c": 9.251, "alpha": 109.32, "beta": 102.17, "gamma": 98.69}, "sites": [["Sr", "2i", 0.2341, 0.2033, 0.4415], ["Mg", "2i", 0.5052, 0.4187, 0.1485], ["Cr", "2i", 0.1392, 0.8537, 0.0441], ["P", "2i", 0.1165, 0.5781, 0.2614], ["P", "2i", 0.3402, 0.0246, 0.7951], ["O", "2i", 0.121, 0.9311, 0.8486], ["O", "2i", 0.1303, 0.411, 0.0997], ["O", "2i", 0.1352, 0.4777, 0.7043], ["O", "2i", 0.1593, 0.8086, 0.2539], ["O", "2i", 0.2488, 0.9895, 0.6208], ["O", "2i", 0.3407, 0.5581, 0.3797], ["O", "2i", 0.4544, 0.1069, 0.1773], ["O", "2i", 0.4554, 0.2731, 0.904]], "relaxed_in": "r²SCAN+U (U = 1 eV on Cr)", "starting_structure": "a calculated one from the Materials Project"}, "values": {"conductivity_W_per_m_K": 2.2, "conductivity_by_axis_W_per_m_K": {"a": 2.2, "b": 2.4, "c": 2.0}, "principal_conductivities_W_per_m_K": [1.6, 2.2, 2.6], "isotopically_pure_conductivity_W_per_m_K": 2.2, "conductivity_in_100_nm_grains_W_per_m_K": 1.8, "conductivity_by_axis_within_one_100_nm_grain_W_per_m_K": {"a": 1.8, "b": 2.0, "c": 1.6}, "frequency_below_which_heat_is_carried_in_100_nm_grains_cm-1": {"50%": 72, "90%": 252}, "percent_of_heat_by_the_lowest_three_branches_in_100_nm_grains": 55, "lattice_thermal_diffusivity_mm2_per_s": 0.91, "isochoric_heat_capacity_MJ_per_m3_K": 2.36, "heat_carriers": {"median_free_path_nm": 15, "median_speed_km_per_s": 3.0, "median_lifetime_ps": 4.4, "percent_of_heat_capacity_that_carries_half_the_heat": 0.58}, "frequency_below_which_heat_is_carried_cm-1": {"50%": 61, "90%": 216}, "percent_of_heat_by_frequency_cm-1": {"0 to 50": 38, "50 to 100": 31, "100 to 150": 13, "150 to 200": 7, "200 to 250": 3, "250 to 300": 1, "300 to 350": 2, "over 350": 5}, "percent_of_heat_by_branch": {"1": 19, "2": 29, "3": 16, "4": 3, "5": 3, "6": 4, "7 to 78": 27}, "modes_that_carry_the_most_heat": [{"branch": 2, "at": "q = (1/7, 0, 0)", "equivalent_wavevectors": 2, "frequency_cm-1": 32, "speed_km_per_s": 3.5, "lifetime_ps": 33, "percent_of_heat": 5.1}, {"branch": 3, "at": "q = (0, 0, 1/5)", "equivalent_wavevectors": 2, "frequency_cm-1": 49, "speed_km_per_s": 6.0, "lifetime_ps": 9.2, "percent_of_heat": 3.4}, {"branch": 3, "at": "q = (1/7, 0, 0)", "equivalent_wavevectors": 2, "frequency_cm-1": 61, "speed_km_per_s": 6.3, "lifetime_ps": 6.9, "percent_of_heat": 3.4}, {"branch": 2, "at": "q = (1/7, 0, −1/5)", "equivalent_wavevectors": 2, "frequency_cm-1": 40, "speed_km_per_s": 3.9, "lifetime_ps": 17, "percent_of_heat": 3.0}, {"branch": 2, "at": "q = (0, 1/7, −1/5)", "equivalent_wavevectors": 2, "frequency_cm-1": 32, "speed_km_per_s": 3.4, "lifetime_ps": 22, "percent_of_heat": 2.8}, {"branch": 2, "at": "q = (0, 0, 1/5)", "equivalent_wavevectors": 2, "frequency_cm-1": 32, "speed_km_per_s": 3.8, "lifetime_ps": 17, "percent_of_heat": 2.7}, {"branch": 1, "at": "q = (0, 1/7, −1/5)", "equivalent_wavevectors": 2, "frequency_cm-1": 28, "speed_km_per_s": 3.4, "lifetime_ps": 21, "percent_of_heat": 2.6}, {"branch": 2, "at": "q = (0, 1/7, 0)", "equivalent_wavevectors": 2, "frequency_cm-1": 31, "speed_km_per_s": 4.1, "lifetime_ps": 13, "percent_of_heat": 2.4}], "heat_capacity_weighted_anharmonic_linewidth_percent_of_frequency": 2.6, "cubic_forces_at_classical_thermal_displacements_percent_of_harmonic": 13, "four_phonon_percent_of_heat_carrying_phonons_scattering": 14, "tunnelling_percent_of_conductivity": 19}, "ground_state": {"method": "r²SCAN+U", "program": "dft", "energy_above_hull_meV_per_atom": 30, "magnetic_order": "antiferromagnetic"}, "notes_on_the_results": {"notes": ["The isotopes' scattering is by Tamura's formula, with each atom's density of modes from our own sum over 12,820 wavevectors, in place of phono3py's widths.", "The four-phonon rates are our own sum of the golden rule. Beside the quartic constants, their amplitude has the cubic ones in second order, which cancel much of the quartic term where stiff bonds swing.", "Resonances, which the three-phonon rates already count, are subtracted from the four-phonon ones, and a rate that then falls below zero is set to zero.", "The direction of the lowest principal value lies 37° from the normal to a and b.", "The mean conductivity may not be converged, since in the relaxation-time approximation it changes by 18% between a coarser mesh of phonons and this one.", "The value along c is rough, since in the relaxation-time approximation it changes by 24% between a coarser mesh of phonons and this one.", "The conductivity would be 15% higher without four-phonon scattering, and unchanged in the relaxation-time approximation.", "Our own correction for the longest sound waves, which phono3py's mesh samples poorly, gives 15% of the conductivity.", "The grains' walls are taken to scatter every phonon. The conductivity in grains includes 0.41 W/(m K) of tunnelling, which was calculated again with the walls' scattering added to the modes' widths. The values by axis within one grain include tunnelling.", "Tunnelling isn't calculated again for the mean values without four-phonon scattering and with one isotope of each element, but is held at 0.41 W/(m K).", "By the fitted force constants, the lowest optical mode at Γ is 81 cm⁻¹, with 54% of its kinetic energy on O (28% on O6), 22% on Mg and 11% on Sr; and the lowest mode of the waves that double the cell, at q = (0, 0, 1/2), is 47 cm⁻¹, with 48% of its kinetic energy on O, 19% on Cr, 18% on Mg and 12% on P. A mode can be low because its atoms are heavy, so these shares needn't show which atom is held most loosely.", "A separate calculation of its harmonic spectrum, by frozen waves, found no imaginary mode at its own wavevectors."]}, "run_times": {"this_property": ["Drawing of randomly displaced supercells: 5 s on 4 vCPUs (AMD EPYC).", "r²SCAN+U single point, 145 runs (spin-polarised): from 29 s (78 atoms, 4 k-points) to 17 min (130 atoms, 6 k-points) on 4 vCPUs, summing to 5.7 h.", "r²SCAN+U single point (130 atoms, 6 k-points, spin-polarised): 73 s on 16 vCPUs (Intel Xeon 6975P-C).", "PBEsol+U single point, 3 runs (26 atoms, spin-polarised): from 16 s (36 k-points) to 38 s (140 k-points) on 16 vCPUs (AMD EPYC), summing to 71 s.", "PBEsol+U search for the lowest filling of the orbitals (26 atoms, 12 k-points, spin-polarised, light settings): 23 s on 4 vCPUs (AMD EPYC).", "PBEsol+U relaxation (26 atoms, 36 k-points, spin-polarised, 6 steps): 37 s on 16 vCPUs (AMD EPYC).", "PBEsol+U single point with band energies, 2 runs (26 atoms, 140 k-points, spin-polarised): 40 s (bands at 15 k-points) and 90 s (bands at 140 k-points) on 16 vCPUs (AMD EPYC).", "PBEsol+U DFPT permittivity and Born charges with their ground state (26 atoms, 60 k-points, further k-points of its own for the field's response, spin-polarised): 88 s on 16 vCPUs (Intel Xeon 6975P-C).", "phono3py and our own script, phonon Boltzmann transport with three-phonon scattering and randomly sampled four-phonon processes, after a fit of force constants to given forces (26 atoms, 245 three-phonon q-points): 31 min on 16 vCPUs (AMD EPYC).", "Together these used 33 vCPU-hours."]}}